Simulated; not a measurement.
{"formula": "Sr4CuZnW2O12", "space_group": "P4/m", "property": "electric field gradients and quadrupole couplings", "method": {"name": "r²SCAN+U (U = 3 eV on Cu and 3 eV on W)", "program": "dft", "known_error": "In our tests on 74 crystals, none a known magnet or with a U, 83 quadrupole couplings lay typically 10% from the measured ones, but small ones can be far off, and in four salts with nearly degenerate d orbitals Fe's Mössbauer splittings were mostly 1.6 to 3 times too large."}, "notes": ["The gradients are for atoms at rest. Vzz is the tensor's principal value of largest size. A coupling is the size of eQVzz/h, for the isotope's tabulated quadrupole moment Q (Stone, IAEA, INDC(NDS)-0833, 2021). A site's number counts its element's sites in the structure's order.", "Spin–orbit coupling is left out, which can move the gradients at and beside W. In our tests it moved some heavy elements' by next to nothing, and Bi's in Bi₂Se₃ by over half.", "We haven't compared a gradient at W1 and W2 with measurement, so the known error doesn't cover it.", "The gradients are those of the magnetic state, whose order, uneven filling of the orbitals or slight distortion can give a site a gradient or an asymmetry that the structure's symmetry forbids. Where it makes a site's atoms differ, the largest is given. An NQR line leaves out the hyperfine field of that order, which would split it.", "The remaining notes are on the crystal's structure and ground state.", "In our tests on ten oxides and oxychlorides of divalent Cu, the gap in r²SCAN with a U missed measured ones by 0.4 eV on average, and was from 1.0 too narrow to 0.4 too wide.", "r²SCAN+U can choose the wrong magnetic order, or give one to a crystal that really has none."], "caution": "The crystal's structure or ground state is in some doubt; see the notes after the results.", "values": {"sites": {"Sr": {"Vzz_1e21_V_per_m2": -4.11, "asymmetry": 0.23, "isotope": "87Sr", "quadrupole_coupling_size_MHz": 30.3, "highest_NQR_line_MHz": 5.03}, "Cu": {"Vzz_1e21_V_per_m2": -25.3, "asymmetry": 0.0, "Vzz_axis": "along c (towards a neighbouring O)", "isotope": "63Cu", "quadrupole_coupling_size_MHz": 135, "highest_NQR_line_MHz": 67.3}, "Zn": {"Vzz_1e21_V_per_m2": 6.05, "asymmetry": 0.0, "isotope": "67Zn", "quadrupole_coupling_size_MHz": 17.8, "highest_NQR_line_MHz": 5.35}, "W1": {"Vzz_1e21_V_per_m2": -3.96, "asymmetry": 0.0}, "W2": {"Vzz_1e21_V_per_m2": -1.08, "asymmetry": 0.49}, "O1": {"Vzz_1e21_V_per_m2": 0.89, "asymmetry": 0.0, "isotope": "17O", "quadrupole_coupling_size_MHz": 0.553, "highest_NQR_line_MHz": 0.166}, "O2": {"Vzz_1e21_V_per_m2": 2.07, "asymmetry": 0.0, "isotope": "17O", "quadrupole_coupling_size_MHz": 1.28, "highest_NQR_line_MHz": 0.385}, "O3": {"Vzz_1e21_V_per_m2": 4.42, "asymmetry": 0.22, "isotope": "17O", "quadrupole_coupling_size_MHz": 2.73, "highest_NQR_line_MHz": 0.812}, "O4": {"Vzz_1e21_V_per_m2": 3.13, "asymmetry": 0.29, "isotope": "17O", "quadrupole_coupling_size_MHz": 1.94, "highest_NQR_line_MHz": 0.572}}}, "structure": {"cell": {"a": 5.484, "c": 8.277}, "sites": [["Sr", "4i", 0, 0.5, 0.2507], ["Cu", "1a", 0, 0, 0], ["Zn", "1d", 0.5, 0.5, 0.5], ["W", "1b", 0, 0, 0.5], ["W", "1c", 0.5, 0.5, 0], ["O", "2g", 0, 0, 0.2691], ["O", "2h", 0.5, 0.5, 0.2328], ["O", "4j", 0.2162, 0.2958, 0], ["O", "4k", 0.1938, 0.7092, 0.5]], "relaxed_in": "r²SCAN+U (U = 3 eV on Cu and 3 eV on W)", "starting_structure": "a calculated one from the Materials Project"}, "ground_state": {"method": "r²SCAN+U", "program": "dft", "energy_above_hull_meV_per_atom": 11, "magnetic_order": "antiferromagnetic"}, "notes_on_the_results": {"notes": ["By Löwdin's projections, Cu's d orbitals hold 9.22 electrons, and dxy + dx²−y² − (dxz + dyz)/2 − dz² is −0.71, with z along the axis of Vzz. These counts move charge from anions to cations, so they compare only between sites with like neighbours, and to about 0.03 electron. A positive imbalance makes Vzz more positive, but uneven p orbitals, which aren't counted, often outweigh it.", "The remaining notes are on the crystal's structure and ground state.", "The electrons with a U may settle in several states, and this is the lowest that a search found in this cell."]}, "run_times": {"this_property": ["r²SCAN+U single point with electric field gradients (40 atoms, 128 k-points, spin-polarised): 1.7 min on 16 vCPUs (AMD EPYC).", "r²SCAN+U single point (40 atoms, 128 k-points, spin-polarised): 2.4 min on 16 vCPUs (AMD EPYC).", "Together these used 66 vCPU-minutes."]}}